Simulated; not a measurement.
{"formula": "Ce2BrCl5", "space_group": "Pm", "property": "effective masses", "method": {"name": "r²SCAN+U without spin–orbit coupling or phonons, as the bare bands' conductivity masses, averaged over each edge's carriers at 300 K", "program": "The DFT code and BoltzTraP2 26.3.1"}, "notes": ["A carrier's mass is the harmonic mean over directions.", "The distance to the next band is the least at one k-point, among the states within 0.1 eV of the edge.", "A density-of-states mass is that of one band with both spins which would hold as many carriers.", "The moments are held in their order, which a real crystal may have lost at 300 K. Another order, even of nearly the same energy, can halve or double a heavy mass.", "Values are capped at 50 mₑ. A heavier mass is only rough, and the interpolation's noise can make it far too light.", "These masses can depend strongly on the U, and with the same U two codes differed by a quarter in one of our tests. Real carriers in such a crystal may hop as small polarons, which are left out.", "Coordinates of k are in the reciprocal axes of the conventional cell.", "The remaining notes are on the crystal's structure and ground state.", "In our tests on UO₂, CeO₂ and CeF₃, the gap in r²SCAN+U was about 1 to 3 eV too narrow (against the measured gaps in Chen and Kaltsoyannis, J. Phys. Chem. C 126, 11426, 2022; Lukens et al., Chemical Science, 2023; and Itoh et al., Journal of Luminescence, 2009).", "r²SCAN+U can choose the wrong magnetic order, or give one to a crystal that really has none."], "caution": "Some of these results are doubtful; see the notes after them.", "values": {"electron_mass_mₑ": "over 50", "electron_masses_by_direction_mₑ": {"along b": 30, "at 4° from [10−1]": "over 50", "at 3° from [101]": "over 50"}, "electron_density_of_states_mass_mₑ": 30, "effective_density_of_conduction_states_at_300_K_per_cm3": 4.1e+21, "conduction_bottom_at": "zone-boundary point k = (0, 0.5, 0.5)", "distance_to_the_next_conduction_band_of_its_spin_eV": 0.01, "distance_to_the_conduction_bottom_of_the_other_spin_eV": 0.89, "hole_mass_mₑ": 37, "hole_masses_by_direction_mₑ": {"along b": 13, "at 13° from the normal to the ab plane": "over 50", "at 13° from a": "over 50"}, "hole_density_of_states_mass_mₑ": 18, "effective_density_of_valence_states_at_300_K_per_cm3": 2e+21, "valence_top_at": "zone-boundary point k = (0.5, 0, 0)", "distance_to_the_next_valence_band_of_its_spin_eV": 0.0, "distance_to_the_valence_top_of_the_other_spin_eV": 1.14}, "structure": {"cell": {"a": 7.495, "b": 4.329, "c": 7.634, "beta": 118.55}, "sites": [["Ce", "1a", 0, 0, 0], ["Ce", "1b", 0.3369, 0.5, 0.6682], ["Br", "1a", 0.39, 0, 0.4133], ["Cl", "1a", 0.0626, 0, 0.6364], ["Cl", "1a", 0.5788, 0, 0.9392], ["Cl", "1b", 0.2718, 0.5, 0.0178], ["Cl", "1b", 0.7642, 0.5, 0.7361], ["Cl", "1b", 0.9762, 0.5, 0.2485]], "relaxed_in": "r²SCAN+U (U = 1 eV on Ce)", "starting_structure": "a calculated one from the Open Quantum Materials Database"}, "ground_state": {"method": "r²SCAN+U", "program": "dft", "energy_above_hull_meV_per_atom": 4, "magnetic_order": "ferromagnetic", "kind_of_order_is_decided_in_this_method": false}, "notes_on_the_results": {"notes": ["Electrons, whose edge lies at the zone-boundary point k = (0, 0.5, 0.5): 30.2 mₑ along b, 680 at 4° from [10−1] and 730 at 3° from [101], with a harmonic mean of 84. Their density-of-states mass, that of one band with both spins which would hold as many carriers as all their valleys do, is 29.8 mₑ. At the edge's own wavevector, the next band of its spin lies 0.01 eV higher. Among the states within 0.1 eV of the edge, that vertical distance is no smaller. The other spin's edge lies about 0.89 eV higher.", "Holes, whose edge lies at the zone-boundary point k = (0.5, 0, 0): 12.7 mₑ along b, 710 at 13° from the normal to the ab plane and 940 at 13° from a, with a harmonic mean of 37.0. Their density-of-states mass, that of one band with both spins which would hold as many carriers as all their valleys do, is 18.4 mₑ. At the edge's own wavevector, the next band of its spin lies 0.02 eV lower. Among the states within 0.1 eV of the edge, that vertical distance falls to zero. The other spin's edge lies about 1.14 eV lower.", "HSE06 puts the conduction bottom at Γ, so the electrons' masses may differ from these.", "HSE06 puts the valence top at Γ, so the holes' masses may differ from these.", "The gap of these bands, 1.93 eV, is well under HSE06's, 4.64, so their edges may be other states than the real ones, or have other shapes.", "The conduction band may be cerium's 4f, which r²SCAN misplaces.", "The remaining notes are on the crystal's structure and ground state.", "The magnetic order is undecided, since the lowest states are too close to rank with confidence.", "The gap depends on the order: in r²SCAN+U and on the same k-points, another state, with opposed spins and no net moment, has a gap that is 0.06 eV wider."], "on_the_method": {"known_error": "We have no test on magnets or on bands as narrow as its electrons' and holes', whose masses depend strongly on the functional and the U, and whose real carriers often hop as small polarons."}}, "run_times": {"this_property": ["r²SCAN+U single point with band energies, 5 runs (8 atoms, 210 k-points, spin-polarised): from 2.2 min (bands at 40 k-points) to 3.1 min (bands at 320 k-points) on 16 vCPUs (Intel Xeon), summing to 12 min.", "BoltzTraP2, band interpolation and Boltzmann transport (8 atoms, 8 bands, 121 irreducible k-points): 5 s on 4 vCPUs (AMD EPYC).", "Together these used 3.3 vCPU-hours."]}}